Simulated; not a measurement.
{"formula": "HfIrPtZn", "space_group": "I-4m2", "property": "optical response and colour of a metal", "method": {"name": "r²SCAN", "program": "dft", "known_error": "In our tests on 21 metals, its reflectance near 633 nm missed the measured one by 4 percentage points in the median, but by 19 to 28 in copper, TiN and AuAl₂, and in an earlier test by 38 in VN."}, "notes": ["The spectrum is that of independent particles, without local fields or spin–orbit coupling. The free electrons' damping isn't calculated, but taken as 0.1 eV. The transitions between bands are smeared by 0.1 eV, and their lifetimes, which would smooth peaks and dips, are left out.", "A reflectance is a flat surface's at normal incidence, and the colour is that of its mirror reflection in daylight. They and ε are means over polarisations. The film is free-standing and has that mean ε, and the sunlight is AM1.5G. The sphere is far smaller than the wavelength, and a value for a range is a mean over photon energy.", "The lowest plasmon is taken as the first energy at which ε₁ rises through zero with an ε₂ under 2, or under 5 if that zero is sharp. The strongest peak of energy loss can lie far higher. Over 8 eV ε₁ often grazes zero, so the plasmon can be many eV wide, and another zero could have counted. Its energy hasn't been tested against measurement."], "values": {"unscreened_plasma_energy_of_free_electrons_eV": 5.74, "least_unscreened_plasma_energy_over_polarisations_eV": 3.44, "polarisation_of_plasmon_and_onset": "along c", "lowest_plasmon_eV": 15.3, "interband_onset_eV": null, "reflectance_percent": {"450 nm": 50, "550 nm": 51, "633 nm": 55, "650 nm": 56}, "permittivity_at_633_nm": {"ε1": 11, "ε2": 19}, "interband_ε2": {"0.5 eV": 16, "0.75 eV": 10, "1 eV": 11, "1.25 eV": 11, "1.5 eV": 16, "2 eV": 19, "3 eV": 17, "5 eV": 12}, "colour_CIELAB": {"L*": 77, "a*": 2, "b*": 2, "C*": 3}, "sunlight_absorbed_by_an_opaque_piece_percent": 43, "daylight_through_a_10_nm_film_percent": 21, "width_of_hyperbolic_range_eV": 0.62, "absorption_of_a_small_sphere_in_water_um2_per_um3": {"400 to 700 nm": 13, "700 to 1350 nm": 3.2}, "mean_interband_ε2_from_800_to_2500_nm": 12}, "structure": {"cell": {"a": 4.139, "c": 7.317}, "sites": [["Hf", "2a", 0, 0, 0], ["Ir", "2c", 0, 0.5, 0.25], ["Pt", "2d", 0, 0.5, 0.75], ["Zn", "2b", 0, 0, 0.5]], "relaxed_in": "r²SCAN", "starting_structure": "a calculated one from the Alexandria database"}, "ground_state": {"method": "r²SCAN", "program": "dft", "energy_above_hull_meV_per_atom": 0, "magnetic_order": "none"}, "notes_on_the_results": {"notes": ["The free electrons' plasma energy is 5.74 eV (3.4 across c and 8.7 along c). The plasmon is given for light polarised along c, where the crystal conducts best. That polarisation's ε₁ first rises through zero at 2.47 eV, but with an ε₂ of 9.4 that is too damped to count as a plasmon. The lowest zero that is sharp, or has little loss, is the plasmon at 15.30 eV.", "Up to 8 eV, the mean ε₂ of the transitions between bands has a local peak of 22 at 2.3 eV. For light polarised along c, the ε₂ of the transitions between bands is already over 1 at 0.3 eV, the lowest energy that is looked at, so no onset is given. A clear window, in which it stays under 1 just above the plasmon, is looked for only where the plasmon lies under 5 eV.", "At 633 nm, by axis, ε is 19 + 24i across c and −6.7 + 7.9i along c. Depending on the polarisation, it reflects 52% across c and 61% along c, a contrast of 9 points.", "The absorption of a small sphere of it in water has no strong, clear peak between 0.5 and 5 eV, but rises to 37 μm² per μm³ by 5 eV. The sphere's plasmon needs ε₁ near −3.5 and a small ε₂.", "From 0.97 eV to 1.59 eV the crystal is hyperbolic: ε₁ is negative for one polarisation and positive for another, and in both larger in size than ε₂. The loss matters least at 1.16 eV, where ε is 19 + 13i across c and −43 + 11i along c. Its lower end is set by the positive ε₁, and just beyond it ε is 12 + 12i across c. Its upper end is set by the positive ε₁, and just beyond it ε is 20 + 20i across c."]}, "run_times": {"this_property": ["r²SCAN single point with independent-particle optics (4 atoms, 972 k-points, 35 empty bands, k·p interpolation between the k-points): 12 min on 4 vCPUs (AMD EPYC)."]}}